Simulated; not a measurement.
{"compound": "Gd(C10H10F7O2)3(bipy)", "formula": "C40H38F21GdN2O6", "g_per_mol": 1199.0, "ligands_with_charges_guessed_from_their_bond_lengths": {"C10H10F7O2": "CC(C)(C)C(=O)C=C([O-])C(F)(F)C(F)(F)C(F)(F)F, bound by 2 O in the start", "bipy": "c1ccnc(c1)-c1ccccn1, bound by 2 N in the start"}, "crystal": "This packing is hypothetical. The start is the measured structure of Dy(C10H10F7O2)3(bipy) (at 180 K, Gao et al., 2016, doi:10.1039/C5CE02571K; COD 7224101), with its Dy replaced by Gd. A real crystal of the compound, if there is one, may pack or join in another way, which would probably make it less volatile. As it's used here, it's in P2_1/c and is made of molecules, with 4 C40H38F21GdN2O6 in a primitive cell.", "method": "Plane-wave PAW DFT in VASP 6.6.1, at 520 eV, without spin–orbit coupling. rev-vdW-DF2 relaxed the crystal, with its cell and in its starting symmetry unless a mode at Γ proved clearly unstable, and the free molecule. r²SCAN-D4, r²SCAN+rVV10 and, in all but the dearest crystals, PBE0-D4 are single points on those structures. The compound is taken to stay this crystal and to evaporate whole: melting, other crystal forms, the loss of a ligand and decomposition weren't calculated, so a value doesn't show that it can be sublimed. Each molecule is in a cube that keeps it over 9 Å from its images, with a dipole correction. The crystal's k-mesh is 2×1×1 for its energies, in a primitive cell of 13.6×17.7×20.4 Å, and repeats over at least 10.5 Å for its relaxation. PBE0's exact exchange is cut off at 7 Å in both phases. No larger or smaller molecule was tried in the vapour. Its vibrations weren't calculated, so it has no vapour pressure, and the crystal's stability is untested.", "known_errors": ["In a check against measurements, rev-vdW-DF2 met our marks for enthalpies and temperatures, but missed our mark for changes between like compounds. They're mostly halides, carbonyls, cyclopentadienyls and β-diketonates, with no amide or alkoxide. Some vibrations, single points and gases' shapes were redone after its first scores.", "On 69 measured crystals the enthalpy's mean error was 13% in rev-vdW-DF2, 13% in r²SCAN-D4, 19% in r²SCAN+rVV10 and 11% in PBE0-D4, with biases of +8%, +3%, +17% and +3%. Part of that is the measurements', as two of one compound differ by 13% on average, in the 39 that have several. In rev-vdW-DF2 the change between 92 like pairs was off by 14 kJ/mol (81% of its mean size), with the right sign in 40 of the 53 changes of 10 kJ/mol or more.", "On 29, the kelvins at which a measured pressure is reached were off by 8%, 12%, 8% and 12%, in that order of methods, and the pressures by a mean 1.0, 1.6, 1.0 and 1.7 powers of ten. For the 16 metal-organics, hypothetical packings included, log10 of the calculated pressure over the measured one averaged +1.2, +1.9, +0.1 and +2.4, and 9 M(acac)3's entropies of sublimation were 12 to 20% too high, which r²SCAN+rVV10's high enthalpies offset.", "Hypothetical packings were off by 24% in 25 enthalpies and 15% in 6 temperatures, in rev-vdW-DF2. The worst temperature, ZrBr4's, was off by -44%.", "A second DFT program, our DFT code, repeated 44 early crystals' static energies on the same structures. It differed by a mean 1.5% in r²SCAN+rVV10, but was always lower in rev-vdW-DF2: by 4 to 7% for compounds with carbon, and by up to 18% for halides.", "In small crystals, 680 eV (six tested) or finer grids (five) moved the static energies by 0.6% at most. Another 3 Å on the least vacuum and the mesh's least repeat (eleven) moved them by up to 0.3%, or 2% in SbI3. A larger cell for the vibrations moved six crystals' entropies by up to 1.6%, and their lowest optical modes by up to 7%, but in 39 whose first cell had forces of over 0.04 eV/Å it moved the entropy by up to 6%, and in 17 of those a low mode by 10 to 58%. ", "For a random 30 early molecules of over 35 atoms, a longer search of the gas's shapes, from another seed, gained at most 0.6 kJ/mol (0.3% of the static energy). "], "spin": {"net_unpaired_electrons": "0", "about": "No other spin of the crystal's own molecule was calculated. The 4f shell of Gd is held in the core, and isn't counted."}, "sublimation": [{"change": "Gd(C10H10F7O2)3(bipy), crystal → Gd(C10H10F7O2)3(bipy), gas", "static_energy_kJ_per_mol": {"rev-vdW-DF2": 193.4, "r²SCAN-D4": 177.7, "r²SCAN+rVV10": 219.4, "PBE0-D4": 160.2, "range": "59.2 kJ/mol, 32% of their mean size"}, "enthalpy_at_298_K_kJ_per_mol_guessed_as_2RT_less": {"rev-vdW-DF2": 188.5, "r²SCAN-D4": 172.7, "r²SCAN+rVV10": 214.4, "PBE0-D4": 155.3, "range": "59.1 kJ/mol, 32% of their mean size"}}], "parts_of_the_first_static_energy_kJ_per_mol": {"parting_the_rigid_molecules_in_rev-vdW-DF2": 215.7, "their_relaxing_in_the_gas_in_rev-vdW-DF2": -22.3, "the_D4_term_of_r²SCAN-D4": 118.6, "the_D4_term_of_PBE0-D4": 178.5}, "in_rev-vdW-DF2": {"mean_bonds_Å": {"relaxed_crystal": {"Gd–O": 2.345, "Gd–N": 2.553}, "gas": {"Gd–O": 2.342, "Gd–N": 2.564}}, "crystal": {"density_g_per_cm3": 1.723, "short_contacts_between_molecules_Å": {"F···C": 3.0, "H···H": 2.17, "F···H": 2.46}, "space_group": "P2_1/c", "hall_symbol": "-P 2ybc", "cell_Å_and_degrees": [13.597, 20.434, 17.681, 90.0, 109.804, 90.0], "fractional_sites": "Gd 0.2464 0.0100 0.7676; F 0.7470 0.1613 0.9472; F 0.6846 0.2105 0.8305; F 0.6459 0.2479 0.9332; F 0.7131 0.0251 0.7639; F 0.7217 0.1227 0.7137; F 0.6758 0.0378 0.6335; F 0.5763 0.1625 0.5386; F 0.4205 0.1669 0.4460; F 0.4870 0.0721 0.4975; F 0.6109 0.0669 0.9751; F 0.5525 0.1625 0.0016; F 0.9106 0.9534 0.8010; F 0.8101 0.9376 0.6744; F 0.2983 0.0668 0.5188; F 0.2544 0.1718 0.5069; F 0.5823 0.1000 0.8238; F 0.4811 0.1849 0.8274; F 0.8728 0.0765 0.6533; F 0.9127 0.0799 0.7862; F 0.4892 0.1094 0.6464; F 0.4396 0.2099 0.6025; O 0.4058 0.0516 0.8522; O 0.0672 0.0013 0.7470; O 0.2909 0.0613 0.6645; O 0.2309 0.0244 0.8942; O 0.1677 0.9450 0.6524; O 0.1980 0.1199 0.7631; N 0.2474 0.8945 0.8221; N 0.3873 0.9327 0.7537; C 0.2235 0.7652 0.8622; C 0.5300 0.8477 0.7236; C 0.1601 0.8141 0.8756; C 0.5276 0.9135 0.7025; C 0.2994 0.7819 0.8291; C 0.4606 0.8252 0.7602; C 0.3686 0.0947 0.9664; C 0.9924 0.9237 0.6408; C 0.2384 0.1739 0.6591; C 0.1751 0.8782 0.8549; C 0.4556 0.9543 0.7196; C 0.3099 0.8473 0.8094; C 0.3886 0.8687 0.7737; C 0.4275 0.0852 0.9167; C 0.9928 0.9661 0.7023; C 0.2787 0.1184 0.6345; C 0.2728 0.0609 0.9545; C 0.0820 0.9163 0.6168; C 0.1978 0.1717 0.7234; C 0.2899 0.0831 0.1004; C 0.1515 0.0068 0.0157; C 0.1387 0.1270 0.9850; C 0.1823 0.8693 0.5339; C 0.0354 0.8049 0.5538; C 0.9970 0.9074 0.4684; C 0.2247 0.2523 0.8324; C 0.0436 0.2135 0.7537; C 0.1375 0.2902 0.6904; C 0.6624 0.1928 0.8971; C 0.7389 0.0579 0.7068; C 0.4791 0.1360 0.5141; C 0.5378 0.1153 0.9428; C 0.8924 0.9744 0.7230; C 0.3131 0.1251 0.5597; C 0.5646 0.1472 0.8720; C 0.8562 0.0473 0.7180; C 0.4300 0.1450 0.5812; C 0.2150 0.0689 0.0150; C 0.0744 0.8740 0.5433; C 0.1505 0.2326 0.7483; H 0.2146 0.7142 0.8774; H 0.5854 0.8140 0.7119; H 0.1001 0.8034 0.9020; H 0.5806 0.9333 0.6738; H 0.3498 0.7440 0.8189; H 0.4627 0.7740 0.7776; H 0.4014 0.1253 0.0192; H 0.9201 0.8983 0.6079; H 0.2333 0.2188 0.6251; H 0.1284 0.9186 0.8650; H 0.4511 0.0063 0.7050; H 0.3278 0.1313 0.1049; H 0.3515 0.0455 0.1205; H 0.2460 0.0831 0.1425; H 0.2031 0.9639 0.0348; H 0.0946 0.9970 0.9556; H 0.1087 0.0132 0.0580; H 0.0917 0.1329 0.0247; H 0.0851 0.1180 0.9234; H 0.1809 0.1732 0.9855; H 0.2117 0.9178 0.5250; H 0.2400 0.8473 0.5875; H 0.1769 0.8384 0.4816; H 0.0881 0.7811 0.6087; H 0.0336 0.7742 0.5019; H 0.9560 0.8052 0.5570; H 0.0263 0.9558 0.4586; H 0.9194 0.9140 0.4740; H 0.9872 0.8774 0.4146; H 0.3034 0.2637 0.8313; H 0.2326 0.2122 0.8757; H 0.1945 0.2961 0.8536; H 0.0094 0.2557 0.7748; H 0.0517 0.1724 0.7953; H 0.9889 0.1985 0.6945; H 0.2132 0.3086 0.6891; H 0.0987 0.3310 0.7097; H 0.0893 0.2770 0.6284"}, "gas": {"Gd(C10H10F7O2)3(bipy)": {"search": "The learned potential OrbMol-v2 relaxed 104 shaken starts, with any groups turned, and no other isomer tried. DFT relaxed the shape that it has in the crystal's start, and the potential's lowest. The second ended lower, by 12.7 kJ/mol.", "ligand_atoms_at_bonding_distance": "Gd has 2 N and 6 O", "dipole_D": 9.0, "structure_Å": "Gd -0.693 -0.326 0.093; F -1.134 3.204 3.555; F -0.418 3.576 1.506; F -0.643 5.244 2.905; F 3.680 -2.297 -3.772; F 3.554 -0.320 -4.726; F 2.801 -0.602 -2.684; F 5.250 -1.492 1.524; F 5.243 0.549 0.706; F 3.550 -0.802 0.322; F -3.735 2.390 2.888; F -4.738 3.583 1.313; F -0.541 -2.660 -4.256; F 1.316 -3.846 -4.019; F 3.852 2.425 2.294; F 2.292 1.558 3.610; F -2.562 5.077 0.896; F -3.267 5.038 3.002; F 0.789 -0.388 -4.535; F 1.715 -1.972 -5.773; F 2.968 -0.930 2.988; F 4.760 0.275 3.478; O -2.061 1.304 1.120; O 0.018 -1.325 -1.895; O 0.985 0.536 1.445; O -2.402 0.177 -1.395; O 0.605 -2.234 0.658; O 0.218 1.513 -1.013; N -2.241 -2.377 0.113; N -1.447 -1.182 2.383; C -3.419 -4.896 0.031; C -2.112 -2.110 4.921; C -3.152 -4.206 -1.149; C -1.389 -0.930 4.769; C -3.098 -4.305 1.250; C -2.496 -2.819 3.786; C -3.469 2.143 -0.637; C 1.112 -3.391 -1.340; C 2.101 2.262 0.200; C -2.560 -2.948 -1.058; C -1.084 -0.501 3.478; C -2.511 -3.033 1.265; C -2.143 -2.333 2.520; C -2.955 2.082 0.656; C 0.611 -2.415 -2.190; C 1.919 1.386 1.262; C -3.154 1.176 -1.628; C 1.066 -3.261 0.080; C 1.181 2.332 -0.882; C -4.600 2.503 -3.283; C -4.585 -0.008 -3.275; C -2.545 1.263 -4.024; C 1.381 -4.095 2.432; C 0.828 -5.703 0.588; C 3.100 -4.605 0.672; C -0.032 4.225 -1.918; C 1.429 2.724 -3.318; C 2.468 4.381 -1.742; C -1.179 4.062 2.511; C 2.918 -1.184 -3.900; C 4.467 -0.422 1.242; C -3.522 3.063 1.708; C 0.730 -2.640 -3.709; C 2.949 1.395 2.407; C -2.640 4.307 2.030; C 1.520 -1.538 -4.487; C 3.777 0.077 2.545; C -3.738 1.259 -3.045; C 1.594 -4.414 0.948; C 1.289 3.426 -1.954; H -3.869 -5.890 0.007; H -2.380 -2.477 5.913; H -3.386 -4.630 -2.126; H -1.067 -0.341 5.628; H -3.294 -4.839 2.179; H -3.074 -3.736 3.890; H -4.192 2.922 -0.860; H 1.567 -4.274 -1.781; H 2.944 2.945 0.239; H -2.322 -2.362 -1.949; H -0.519 0.416 3.305; H -4.031 3.431 -3.113; H -5.492 2.517 -2.636; H -4.948 2.512 -4.328; H -5.434 -0.052 -2.573; H -3.974 -0.912 -3.140; H -4.987 -0.007 -4.300; H -2.916 1.239 -5.061; H -1.897 0.391 -3.855; H -1.937 2.173 -3.899; H 1.890 -3.165 2.719; H 0.311 -3.973 2.664; H 1.777 -4.920 3.045; H -0.256 -5.573 0.740; H 1.169 -6.526 1.237; H 0.992 -6.006 -0.457; H 3.664 -3.692 0.918; H 3.297 -4.857 -0.380; H 3.487 -5.425 1.298; H -0.145 4.762 -0.963; H -0.895 3.554 -2.039; H -0.037 4.966 -2.733; H 1.423 3.474 -4.125; H 0.602 2.019 -3.479; H 2.377 2.165 -3.379; H 2.396 4.915 -0.781; H 2.474 5.136 -2.543; H 3.434 3.853 -1.778"}}}, "run_times": ["r²SCAN single point on a molecule, to choose its spin, in VASP (108 atoms): 264 s on 32 vCPUs (Intel Xeon).", "rev-vdW-DF2 relaxation of a crystal and its cell in VASP, 2 runs (432 atoms): 6,038 to 10,890 s each on 32 vCPUs (Intel Xeon).", "single points on a crystal, up to r²SCAN+rVV10, in VASP (432 atoms): 7,296 s on 32 vCPUs (AMD EPYC).", "single points on a crystal, up to PBE0, in VASP (432 atoms): 53,995 s on 32 vCPUs (Intel Xeon).", "rev-vdW-DF2 single point on a molecule in its crystal's shape, in VASP (108 atoms): 424 s on 32 vCPUs (AMD EPYC).", "a search of a molecule's shapes, with the learned potential OrbMol-v2 (108 atoms): 2,287 s on 8 vCPUs (AMD EPYC).", "rev-vdW-DF2 relaxation of a molecule in VASP, 2 runs (108 atoms): 6,091 to 6,993 s each on 32 vCPUs (AMD EPYC).", "single points on a molecule, up to r²SCAN+rVV10, in VASP (108 atoms): 1,078 s on 32 vCPUs (AMD EPYC).", "single points on a molecule, up to PBE0, in VASP (108 atoms): 4,960 s on 32 vCPUs (Intel Xeon)."]}